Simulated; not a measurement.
{"kind": "the pinning of a ferroelectric domain wall by a point defect", "material": "GaN", "phase": "wurtzite (P6₃mc), whose non-polar parent has flat hexagonal layers. That phase is assumed, and needn't be the stable one, nor switch in practice", "condition": "on its own relaxed lattice", "wall": "180° wall on (10-10), the zigzag inversion boundary IDB*", "defect": "Ca in place of Ga, with a charge of −1", "site": "at (0.333, 0.667, 0) of the non-polar parent's cell", "method": "Plane-wave PAW DFT at 0 K, with no applied field and no zero-point energy, in our DFT code, whose builds are named with the runs below. The main method is r²SCAN+rVV10, on whose forces the structures were relaxed. The periodic cell has 216 sites and two walls, and is 25 Å long. Its vectors are held at the clean cell's, midway through a step. The defect repeats every 9.5 Å along the wall, one to 99 Å², and every energy is for that area. A uniform background balances its charge, with no correction. Its images make a charged sheet, whose field can attract a wall that is more polarisable than a domain. One wall was put at 4 places, 2.8 Å apart. At each, the defect began on its own site, wherever the switching had carried that, and its diffusion wasn't searched. Deep in a domain the defect lies 7.3 Å or more from either wall. Each time DFT relaxed it, the learned potential PET-MAD then relaxed 11 shaken copies, and DFT tried the lowest other forms that it found, and those from the wall's other places, if any. A wall's stated distance leaves out any slide or lean of under a fifth of a step. At its lowest place, the host's moves and any empty site count from a clean cell whose wall lies only about there, which can shift them by 0.1 Å or more. A climbing elastic band joins each place to the next. It began on the clean wall's path, and on another too where PET-MAD found a lower one from other orders of the moving rows. The wall was held flat, so that all the rows of atoms in one plane reverse together, and PET-MAD proposed the band's steps. A wall that moves row by row meets lower barriers. The values in r²SCAN, PBEsol, LDA and HSE06 are single points on the main method's structures, stretched to each one's own lattice, which tend to agree better than separate relaxations would. Our DFT code's energies are on a shifted 2×2×1 k-mesh, at a cutoff of 540 eV (510 in HSE06). Its search for lower electronic states was on for each of those points, which were closed shells, without spin.", "numerical_checks": "For 55 cases in AlN, GaN and ZnO, a cell of 1.5 or 2 times the area, with longer columns, changed 54 bindings by 0.012 eV on average (7% of their mean size, and 0.15 eV at most, though some under 0.04 eV rose by half or more), and one by 0.22 eV, or 46% (GaN's N vacancy with a charge of +3, which took another form in the wider cell). But the barrier through the defect, less the clean wall's, fell in 46 of the 47 that have one, on average by about 100% of its mean size, and in nine enough to change its sign. For three defects in PbTiO₃, at 2.25 times the area, those two changes were 27% and 87%. For six at HfO₂'s Pbca wall, at twice the area, they were 7% and 104%, and for a charged vacancy the second changed sign. At another of HfO₂'s (010) walls three bindings fell by 8 to 38%, most for a charged vacancy that had held the wall partway through a step. So barriers, and such bindings, hold only for the cell that is named. Other walls of fluorites, and the niobates, hadn't been compared so. In 16 cases VASP's bindings on the same structures differed by 4% on average. Three times as many shaken copies changed none of 15 defects in AlN, HfO₂ and PbTiO₃ by over 1 meV, but shakes can miss a lower form altogether. Only fluorites can have had such starts, and the method says if they did. ", "series": ["The 180° wall on (10-10), the zigzag inversion boundary IDB*, in GaN, on its own relaxed lattice, with a defect at (0.333, 0.667, 0) of the non-polar parent's cell, in a supercell of 216 sites, changing the defect"], "lab_check": "No measured barrier or binding energy was found, nor any directly measured wall energy, so those are unchecked. The main method met five of six marks on walls' structure and gap, which were set beforehand. At GaN's (10-10) wall one domain's Ga layers lie 7.5 pm along c from the other's N layers, against a measured 8 ± 1 (7% less), and the wall expands by 4.7 pm, against 0 ± 4, which is the miss (1.7% of the planes' spacing; Labat et al., doi:10.1021/acsnano.5b03857). That plane is lower than (11-20), as is seen. The gap there is unchanged within 0.4%, where luminescence suggests a fall of 0.55% (arXiv:1607.04036). That met its mark only barely, so small changes of a gap shouldn't be trusted. In GaN with 31% Sc, the steps between facing columns are 2% larger for the metals, and 15% smaller for N, than those imaged in a film that its authors modelled at that share (arXiv:2312.08645).", "frame": "The wall lies in the xy plane, with the domain A above it and B below, and a step moves it upwards, so that B grows. From the non-polar parent, A's cations are shifted against its anions towards +x, and B's towards −x, and at a 90° wall both towards +z as well. A row is a line of atoms along x.", "meanings": "The binding energy is how far the lowest of the wall's places lies below the defect deep in the domain that it prefers. It's about zero or negative for a defect that repels the wall. The highest climb is the largest rise from any place to a later one as the wall passes, where steps beyond those calculated are taken to have the clean barrier.", "binding_energy_eV": {"r²SCAN+rVV10": 0.21, "r²SCAN": 0.195, "PBEsol": 0.195, "LDA": 0.216, "HSE06": 0.188}, "energy_deep_in_B_less_that_deep_in_A_eV": {"r²SCAN+rVV10": 0.0, "r²SCAN": 0.0, "PBEsol": 0.0, "LDA": 0.0, "HSE06": 0.0}, "clean_wall's_barrier_eV": {"r²SCAN+rVV10": 3.439, "r²SCAN": 3.418, "PBEsol": 3.305, "LDA": 3.459, "HSE06": 3.425}, "barrier_of_the_step_through_the_defect_upwards_and_downwards_eV": {"r²SCAN+rVV10": [3.771, 3.375], "r²SCAN": [3.765, 3.387], "PBEsol": [3.599, 3.235], "LDA": [3.737, 3.341], "HSE06": [3.792, 3.419]}, "highest_climb_to_pass_the_defect_upwards_and_downwards_eV": {"r²SCAN+rVV10": [3.771, 3.738], "r²SCAN": [3.765, 3.706], "PBEsol": [3.599, 3.568], "LDA": [3.737, 3.738], "HSE06": [3.792, 3.71]}, "agreement": "The methods agree on the sign of the defect's binding energy to the wall, and span 13% of the largest value. The methods agree on the sign of the barrier of the step through the defect, as the mean of its two directions, less the clean wall's, and span 56% of the largest value. The methods agree on the sign of the highest climb to pass the defect, in the harder direction, less the clean wall's barrier, and span 24% of the largest value.", "as_the_wall_passes": {"states": ["defect deep in A", "wall 3.7 Å below the defect", "top of band 1", "wall 0.9 Å below the defect", "top of band 2", "wall 1.8 Å above the defect", "top of band 3", "wall 4.6 Å above the defect", "defect deep in B"], "energies_eV": {"r²SCAN+rVV10": [0.0, -0.067, 3.527, -0.21, 3.561, 0.186, 3.465, 0.02, 0.0], "r²SCAN": [0.0, -0.068, 3.511, -0.195, 3.57, 0.183, 3.442, 0.02, 0.0], "PBEsol": [0.0, -0.061, 3.373, -0.195, 3.404, 0.169, 3.328, 0.018, 0.0], "LDA": [0.0, -0.064, 3.522, -0.217, 3.52, 0.179, 3.483, 0.019, 0.0], "HSE06": [0.0, -0.064, 3.521, -0.189, 3.603, 0.183, 3.451, 0.02, 0.0]}}, "in_r²SCAN+rVV10": {"clean_wall_energy_mJ_per_m2": 343, "single_domain": {"lattice_Å": {"a": 3.177, "c": 5.174}, "change_of_polarisation_as_the_wall_passes_by_Berry_phases_µC_per_cm2": 268.4}, "deep_in_A": {"Ca in place of Ga": {"distances_to_the_nearest_counter_ions_Å": [2.21, 2.21, 2.22, 2.24, 3.12], "Bader_charge": 1.43}, "furthest_move_of_a_host_atom": "N, by 0.32 Å"}, "deep_in_B": {"Ca in place of Ga": {"distances_to_the_nearest_counter_ions_Å": [2.21, 2.21, 2.22, 2.24, 3.13], "Bader_charge": 1.43}, "furthest_move_of_a_host_atom": "N, by 0.32 Å"}, "at_the_lowest_of_the_wall's_places": {"Ca in place of Ga": {"distances_to_the_nearest_counter_ions_Å": [2.19, 2.19, 2.21, 2.34, 2.91], "Bader_charge": 1.44}, "furthest_move_of_a_host_atom": "N, by 0.34 Å"}}, "from_the_last_filled_level_to_the_first_empty_one_on_the_k-mesh_deep_in_A_deep_in_B_and_at_the_lowest_place_eV": {"about": "The charged sheet bends the bands across this cell, which can narrow these by 1 eV or more, and in a squat cell its images can widen them. So they're neither the crystal's gap nor a lone defect's level.", "r²SCAN+rVV10": [2.84, 2.84, 2.79], "HSE06": [3.73, 3.73, 3.69], "with_the_walls_and_no_defect": {"r²SCAN+rVV10": 3.28, "HSE06": 4.11}}, "structure_in_r²SCAN+rVV10": {"about": "The atoms within 3.9 Å of the defect at the lowest of the wall's places, in Å from it.", "atoms": ["Ca 0.000 0.000 0.000", "N -0.499 1.815 1.122", "N -0.499 -1.815 1.122", "N 0.241 0.000 -2.197", "N 2.343 0.000 -0.011", "Ga 2.141 0.000 -1.910", "N -2.906 0.000 0.078", "Ga -2.374 -1.643 0.999", "Ga -2.374 1.643 0.998", "Ga 0.223 -3.192 0.090", "Ga 0.223 3.193 0.090", "Ga 0.233 -1.623 2.836", "Ga 0.233 1.624 2.836", "Ga -0.451 -1.605 -2.838", "Ga -0.451 1.605 -2.838", "Ga 2.828 -1.568 0.920", "Ga 2.828 1.568 0.920", "Ga -3.010 0.000 -1.878", "N 0.161 -3.168 -1.880", "N 0.161 3.169 -1.880", "N -0.402 0.000 3.729", "N 2.209 -3.177 0.057", "N 2.209 3.177 0.057", "N 2.189 -1.590 2.789", "N 2.189 1.590 2.789"]}, "run_times": ["r²SCAN+rVV10 relaxation of the unit cell in our DFT code, with starts or steps proposed by the learned potential PET-MAD, and its Berry phases (4 atoms): 25 s on 8 vCPUs (AMD EPYC).", "r²SCAN+rVV10 relaxations and elastic bands of a clean wall in our DFT code, with starts or steps proposed by the learned potential PET-MAD (36 atoms): 317 s on 8 vCPUs (AMD EPYC).", "r²SCAN+rVV10 single points in our DFT code, with a search for lower electronic states (36 atoms): 57 s on 8 vCPUs (AMD EPYC).", "r²SCAN+rVV10 relaxations and elastic bands of the clean wall in the defect's cell, in our DFT code, with starts or steps proposed by the learned potential PET-MAD (216 atoms): 1,372 s on 32 vCPUs (AMD EPYC).", "r²SCAN+rVV10 relaxations of the defect with the wall at one place, in our DFT code, with starts or steps proposed by the learned potential PET-MAD, 6 runs (216 atoms): 145 to 258 s each on 16 vCPUs (AMD EPYC).", "r²SCAN+rVV10 relaxations in our DFT code, where the defect's forms at the wall's places differed, from each other's: 5 s on 16 vCPUs (AMD EPYC).", "r²SCAN+rVV10 elastic bands of one step of the wall, in our DFT code, with starts or steps proposed by the learned potential PET-MAD, 3 runs (216 atoms): 1,117 to 2,052 s each on 16 vCPUs (AMD EPYC).", "r²SCAN+rVV10 single points in our DFT code, with a search for lower electronic states, 2 runs (216 atoms): 288 to 840 s each on 16 vCPUs (AMD EPYC, Intel Xeon).", "r²SCAN relaxation of the unit cell in our DFT code, with starts or steps proposed by the learned potential PET-MAD, and its Berry phases (4 atoms): 25 s on 8 vCPUs (AMD EPYC).", "r²SCAN single points in our DFT code, with a search for lower electronic states, 2 runs (216 atoms): 179 to 391 s each on 16 vCPUs (AMD EPYC).", "PBEsol relaxation of the unit cell in our DFT code, with starts or steps proposed by the learned potential PET-MAD, and its Berry phases (4 atoms): 22 s on 8 vCPUs (AMD EPYC).", "PBEsol single points in our DFT code, with a search for lower electronic states, 2 runs (216 atoms): 154 to 323 s each on 16 vCPUs (AMD EPYC).", "LDA relaxation of the unit cell in our DFT code, with starts or steps proposed by the learned potential PET-MAD, and its Berry phases (4 atoms): 28 s on 8 vCPUs (AMD EPYC).", "LDA single points in our DFT code, with a search for lower electronic states, 2 runs (216 atoms): 149 to 291 s each on 16 vCPUs (AMD EPYC).", "HSE06 relaxation of the unit cell in our DFT code, with starts or steps proposed by the learned potential PET-MAD (4 atoms): 28 s on 8 vCPUs (AMD EPYC).", "HSE06 single points in our DFT code, with a search for lower electronic states, 2 runs (216 atoms): 109 to 194 s each on one H200."]}